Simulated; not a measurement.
{"material": "amorphous Al₈₈Si₁₂ oxynitride with 16% N", "nominal_atomic_percent": {"Al": 36.0, "N": 9.45, "O": 49.64, "Si": 4.91}, "how_its_cells_were_made": "The learned potential PET-MAD-S 1.6 cooled 6 melts of about 100 atoms (starting temperature 3500 to 4000 K) at 78 to 88 K/ps, with its pressure corrected to DFT's, to 45% of their starting temperature, and then to 300 K in a few ps. VASP, in r²SCAN+rVV10 without spin, then relaxed each glass's atoms and volume at 0 K. Springs kept the hot anions from pairing. So fast a quench leaves more disorder than a real glass has, and the composition may really crystallise or unmix.", "cell": "Number 2 of 6. One cell's values scatter about the glass's.", "atoms_in_the_cell": {"Al": 36, "N": 10, "O": 49, "Si": 5}, "structure": {"method": "A learned potential's quench, last relaxed in r²SCAN+rVV10 by our DFT code.", "cubic_cell_side_angstrom": 10.386, "positions_angstrom": {"Al": [[7.44, 4.41, 7.26], [0.16, 0.55, 7.25], [2.7, 4.74, 0.86], [1.48, 6.89, 9.48], [0.87, 8.42, 4.86], [5.97, 9.7, 4.55], [3.9, 8.35, 4.78], [9.67, 6.61, 3.69], [6.01, 2.71, 3.47], [4.49, 1.2, 0.76], [2.78, 0.92, 8.49], [3.67, 7.34, 1.77], [10.29, 10.05, 2.49], [7.65, 9.94, 6.87], [6.46, 7.52, 3.15], [8.34, 0.55, 9.56], [5.0, 4.55, 5.1], [0.82, 9.6, 9.85], [9.48, 7.41, 1.06], [7.25, 0.21, 1.94], [5.55, 5.08, 1.66], [4.0, 1.34, 5.63], [7.86, 2.06, 5.91], [7.55, 4.84, 4.26], [2.3, 5.56, 3.95], [6.25, 9.29, 9.69], [9.27, 2.32, 3.33], [4.99, 4.13, 9.19], [6.55, 7.08, 6.21], [8.06, 5.75, 9.39], [3.77, 8.09, 9.1], [2.9, 10.32, 3.47], [9.27, 7.31, 6.94], [10.18, 4.16, 5.98], [1.78, 1.66, 1.24], [0.12, 4.56, 0.96]], "N": [[7.71, 2.83, 4.21], [2.76, 6.89, 7.97], [7.69, 8.19, 6.99], [4.24, 10.18, 4.75], [4.36, 4.59, 0.39], [2.35, 9.41, 8.64], [6.86, 0.24, 8.43], [6.54, 5.26, 5.91], [5.7, 4.54, 3.39], [5.63, 7.84, 4.84]], "O": [[3.24, 1.06, 2.15], [1.54, 3.42, 1.16], [1.31, 4.82, 6.67], [4.87, 2.71, 4.97], [8.97, 0.76, 6.56], [1.34, 5.38, 10.25], [4.31, 1.14, 7.44], [8.13, 2.04, 10.35], [2.48, 8.12, 5.77], [9.33, 3.37, 1.88], [9.17, 4.46, 10.08], [10.38, 2.65, 4.94], [4.95, 10.01, 0.21], [3.48, 5.53, 5.43], [9.9, 0.02, 8.91], [6.56, 2.61, 7.16], [5.41, 6.92, 1.86], [3.38, 8.5, 3.05], [10.04, 5.96, 1.94], [7.66, 9.82, 0.39], [3.9, 4.39, 7.76], [2.93, 5.81, 2.32], [7.82, 6.47, 3.42], [5.32, 2.32, 9.5], [8.81, 0.7, 2.68], [0.41, 7.51, 7.88], [8.7, 5.79, 7.71], [8.12, 7.09, 0.04], [0.77, 9.48, 6.46], [2.91, 1.49, 10.15], [1.46, 1.6, 7.62], [9.37, 5.09, 4.71], [6.81, 0.43, 5.56], [2.41, 1.44, 4.86], [9.56, 8.44, 2.47], [5.95, 1.51, 2.08], [3.0, 7.53, 0.18], [7.01, 4.31, 1.06], [6.67, 9.3, 2.97], [9.68, 7.7, 5.24], [0.4, 8.0, 10.39], [2.01, 3.89, 3.89], [0.76, 0.17, 0.94], [0.73, 1.73, 2.86], [1.18, 9.72, 3.69], [1.13, 6.81, 4.01], [5.44, 8.04, 8.81], [6.63, 4.79, 8.81], [8.82, 3.39, 6.79]], "Si": [[1.78, 8.35, 7.31], [8.25, 3.46, 0.65], [1.41, 2.46, 4.17], [5.81, 1.55, 8.15], [2.8, 5.38, 7.06]]}}, "density": {"method": "The volume that VASP's r²SCAN+rVV10 gave after the learned potential's quench.", "known_error": "It was 4% from the measured density (root mean square) in 45 oxide glasses and dense films.", "g_per_cm3": 3.02}, "thermal_conductivity": {"method": "Calculated by the harmonic theory of Allen and Feldman, in r²SCAN+rVV10 without spin, by our plane-wave PAW DFT code. That relaxed the cell's atoms again at its volume, to 0.003 eV/Å, and found its force constants by perturbation theory, at 500 eV and Γ. They were interpolated to 4×4×4 wavevectors, with the long-ranged forces of the Born charges. A mode's diffusivity sums its couplings to the others by the heat flux, and we gave that sum's delta function a Gaussian's standard deviation of 1.6 meV, which is four spacings of the lower half of the modes. The modes have Bose–Einstein statistics, and the structure is frozen at every temperature. Anharmonicity, the long free paths of sound waves, any electrons' heat and a film's interfaces are left out.", "known_error": "It usually reads low, and it failed its check on films. For about 55 bulk oxide glasses at room temperature, it gave a median 0.8 of the measured value, and 0.65 to 1.1 for eight in ten. About a quarter of those were measured as diffusivities, which we multiplied by our own heat capacities. For 19 oxide and nitride films the median was 0.8 too, but that range was 0.5 to 1.6, and it predicted the changes between one laboratory's films no better than assuming none. In–Zn and In–Ga–Zn oxides read 0.45 to 0.75, and no oxide of Hf or Zr could be checked. Other temperatures are nearly unchecked, and the cold values can be much lower still, as Si₃N₄'s was at 100 K.", "cautions": ["Some of these results are doubtful; see the notes after them."], "at_300_k_w_per_m_k": 1.41, "along_x_y_and_z_at_300_k_w_per_m_k": [1.52, 1.35, 1.35], "by_temperature_w_per_m_k": {"100 K": 0.544, "150 K": 0.86, "200 K": 1.1, "250 K": 1.28, "300 K": 1.41, "400 K": 1.58, "500 K": 1.67, "600 K": 1.73}, "notes_on_the_results": {"cautions": ["In this cell, halving or doubling the Gaussian changes the value at 100 K by 12%."]}}, "dielectric_response": {"method": "Perturbation theory in r²SCAN+rVV10 by our DFT code, on a shifted 2×2×2 mesh, with the ions' part from the harmonic modes at Γ. One soft mode can dominate that part in a cell.", "known_error": "These weren't themselves checked against measurements. In 356 oxide cells both constants were a median 2% above those of a method in VASP, whose static constant erred by about 25% against measured oxides. That one was 1.6 to 1.8 times too high for five of nine films with much La or Zr, and only 0.4 to 0.6 of the four highest measured constants, those of Nb₂O₅, SrTa₂O₆, LaLuO₃ and a bismuth borate.", "electronic_dielectric_constant": 2.98, "static_dielectric_constant": 8.06, "mean_born_charges_e": {"Al": 2.71, "N": -2.16, "O": -1.87, "Si": 3.18}}, "run_times": ["r²SCAN+rVV10 relaxation, perturbation theory with a field and Allen–Feldman sums in our DFT code (100 atoms): 337 s on 16 vCPUs (AMD EPYC)."]}